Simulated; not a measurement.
{"formula": "Na5Nd4Si4O16F", "space_group": "I-4", "property": "point defect", "of": {"defect": "O vacancy", "site": ["O", "8g", 0.0464, 0.184, 0.2231]}, "method": {"name": "DD-RSH-CAM supercell at one k-point, with the atoms held where r²SCAN left them after a search in PBEsol, and corrected for its size", "program": "VASP 6.6.1, with our DFT code for the band gap and the permittivities, and pydefect 0.10.1 for the correction", "known_error": "Seven anion vacancies' levels were 0.2 eV from measured ones on average."}, "notes": ["Only the nearest neighbours are listed, so longer bonds may be left out.", "In our tests on nine oxides of Zn, Cd or main-group metals, DD-RSH-CAM's gap was always wider than the measured one, by 0.7 eV on average. So this gap may be too wide, and levels may lie nearer one edge or both than is given.", "The remaining notes are on the crystal's structure and ground state.", "Nd is calculated as trivalent, with its 4f electrons held in the core, so their moment and levels are left out. Its PAW file is pslibrary's, regenerated with an added f projector that was set by agreement with VASP.", "The gap in r²SCAN is usually too narrow, but the 4f levels that are left out, above all Pr's and Tb's, can really lie inside a wide gap, and make the real one narrower still."], "caution": "Some of these results are doubtful; see the notes after them.", "values": {"host_band_gap_eV": 8.44, "stable_charges": [2, 0], "further_charges_may_be_stable": true, "transition_levels": [{"charges": "+2/0", "above_valence_band_eV": 5.42, "below_conduction_band_eV": 3.02}]}, "structure": {"cell": {"a": 11.922, "c": 5.483}, "sites": [["Na", "2a", 0, 0, 0], ["Na", "8g", 0.0887, 0.3944, 0.4849], ["Nd", "8g", 0.1171, 0.8159, 0.4788], ["Si", "8g", 0.1016, 0.2476, 0.9905], ["O", "8g", 0.0362, 0.2155, 0.7396], ["O", "8g", 0.0464, 0.184, 0.2231], ["O", "8g", 0.106, 0.3835, 0.0293], ["O", "8g", 0.2021, 0.7697, 0.0532], ["F", "2b", 0, 0, 0.5]], "relaxed_in": "r²SCAN", "starting_structure": "a calculated one from the Materials Project"}, "ground_state": {"method": "r²SCAN", "program": "our DFT code", "energy_above_hull_meV_per_atom": 0, "magnetic_order_without_4f_moments": "none"}, "notes_on_the_results": {"notes": ["Charges from +2 to 0 were calculated, in a supercell of 90 atoms whose images lie 11.8 Å apart. There, at one mean-value k-point, away from Γ, VASP relaxed eight defect structures with PBEsol, and then, with r²SCAN, the best at each charge that the defect held. A relaxation stops, often at its first step in the second functional, once it is predicted to gain under 4 meV more in the first or 8 meV in the second, and that gain is counted. One that runs out of steps may have up to 50 meV left. The size correction (after Kumagai and Oba) uses a static permittivity of 10.3 to 16.3 by axis. Of three sites it is on the one that is lowest at a charge of +2, by 0.09 and 1.55 eV in PBEsol. Its other charges were started only there, and on another site its levels may differ. Of the four sites that O has, only three were calculated.", "VASP then ran DD-RSH-CAM on three of the defect's structures and on the perfect cell, with the atoms held. Those are the states that were stable in r²SCAN or might become so, and the hybrid hasn't tested any other charge. The valence-band top is the perfect cell's highest level, moved by r²SCAN's step from its k-point to the true top, and the gap of 8.4 eV is DD-RSH-CAM's by our DFT code. The 4f electrons of Nd are held in the core, so any band edge, level or trapping that they would bring is left out. DD-RSH-CAM's share of exact exchange falls from 100% at short range to 33% at long range, which is the inverse of the crystal's electronic permittivity, and is half way between at 0.4 Å.", "As the Fermi level rises through the gap, the defect's charge goes from +2 to 0. (+2/0) lies 5.42 eV above the valence-band top and 3.02 eV below the conduction-band bottom. It takes more than one electron at once (negative U), and there the charge +1 lies 0.67 eV higher. No negative state was found to be stable in the gap.", "Counting from the valence-band top, the study from r²SCAN's energies, in HSE06's gap of 6.3 eV, has (+2/0) at 3.66 eV. That puts (+2/0) 2.67 eV below HSE06's conduction-band bottom.", "At a charge of +2, one F atom nearby moves 2.7 Å, into the empty site, and then has 1 Si at 1.71 Å. At a charge of 0, its nearest Si (at first 1.62 Å away) moves about 0.2 Å inwards.", "At a charge of 0, DD-RSH-CAM leaves a force of 0.9 eV/Å, net of any in the perfect cell, on an atom, so that state might gain up to some tenths of an eV by relaxing.", "No run was made at a negative charge, since the search stops where PBEsol shows no level of the defect's own for more electrons, so such a state isn't ruled out.", "The study in r²SCAN has these doubts, which the hybrid hasn't tested. With the Fermi level at the valence-band top, F on O's site and a distant vacancy of F together cost 0.7 eV less, so there this vacancy may turn into such a pair."]}, "run_times": {"this_property": ["Our DFT code, r²SCAN DFPT permittivity and Born charges with their ground state (30 atoms, 24 k-points): 2.1 min on 16 vCPUs (AMD EPYC).", "Our DFT code, RPA@r²SCAN dielectric matrix at one q-point with its ground state (30 atoms, 3 k-points, 1,626 empty bands, 150 eV screening cutoff): 94 s on 16 vCPUs (AMD EPYC).", "Our DFT code, DD-RSH-CAM single point (30 atoms, 24 k-points): 76 s on 16 vCPUs (AMD EPYC).", "Our DFT code, DD-RSH-CAM's screened stand-in single point with band energies (30 atoms, 24 k-points, bands at 1 k-point): 3.0 min on 16 vCPUs (AMD EPYC).", "Our DFT code, r²SCAN single point (30 atoms, 24 k-points): 17 s on 4 vCPUs (AMD EPYC).", "Our DFT code, HSE06 single point with band energies (30 atoms, 24 k-points, bands at 1 k-point): 2.0 min on 16 vCPUs (AMD EPYC).", "Our DFT code, r²SCAN single point with band energies (30 atoms, 81 k-points, bands at 4 k-points): 13 s on 16 vCPUs (AMD EPYC).", "Our DFT code, r²SCAN DFPT Γ-point phonons, permittivity and Born charges with their ground state (30 atoms, 24 k-points): 16 min on 16 vCPUs (AMD EPYC).", "pydefect, finite-size charge corrections, 10 runs: 2 to 3 s each on 4 vCPUs (AMD EPYC), summing to 23 s.", "Its runs, timed or not, include those on the perfect crystal, and the semilocal search for the defect's structures."]}}